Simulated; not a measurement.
{"formula": "Cs2TlIF2", "space_group": "P4/mmm", "property": "effective masses", "method": {"name": "r²SCAN+rVV10 without spin–orbit coupling or phonons, as the bare bands' conductivity masses, averaged over each edge's carriers at 300 K", "program": "The DFT code and BoltzTraP2 26.3.1", "known_error": "Without spin–orbit coupling, masses in compounds of Tl, Pb, Bi, Po or At can be far off, and in our tests on two lead chalcogenides were about four times the measured ones or more."}, "notes": ["A carrier's mass is the harmonic mean over directions.", "The distance to the next band is the least at one k-point, among the states within 0.1 eV of the edge.", "Spin–orbit coupling on its heavy atoms can change the masses markedly.", "The remaining notes are on the crystal's structure and ground state.", "Without spin–orbit coupling, the gap in r²SCAN+rVV10 of a halide of Tl or Pb is typically about 10% too narrow.", "With spin–orbit coupling a gap in r²SCAN+rVV10 is usually too narrow, so it needn't be nearer the real one than the gap without."], "values": {"electron_mass_mₑ": 0.38, "electron_masses_by_direction_mₑ": {"in the ab plane": 0.94, "along c": 0.17}, "electron_density_of_states_mass_mₑ": 0.52, "effective_density_of_conduction_states_at_300_K_per_cm3": 9.4e+18, "conduction_bottom_at": "A", "distance_to_the_next_conduction_band_eV": 1.77, "hole_mass_mₑ": 0.46, "hole_masses_by_direction_mₑ": {"in the ab plane": 0.45, "along c": 0.46}, "hole_density_of_states_mass_mₑ": 0.44, "effective_density_of_valence_states_at_300_K_per_cm3": 7.3e+18, "valence_top_at": "A", "distance_to_the_next_valence_band_eV": 2.18}, "structure": {"cell": {"a": 5.064, "c": 7.639}, "sites": [["Cs", "2g", 0, 0, 0.2389], ["Tl", "1c", 0.5, 0.5, 0], ["I", "1d", 0.5, 0.5, 0.5], ["F", "2f", 0, 0.5, 0]], "relaxed_in": "r²SCAN+rVV10", "starting_structure": "a calculated one from the Alexandria database"}, "ground_state": {"method": "r²SCAN+rVV10", "program": "dft", "energy_above_hull_meV_per_atom": 44, "magnetic_order": "none"}, "run_times": {"this_property": ["r²SCAN+rVV10 single point with band energies, 2 runs (6 atoms, 75 k-points): 7 s (bands at 39 k-points) and 10 s (bands at 110 k-points) on 4 vCPUs (Intel Xeon).", "r²SCAN+rVV10 single point with band energies, 4 runs (6 atoms, 75 k-points): from 5 s to 20 s (both of those: bands at 320 k-points) on 16 vCPUs, summing to 42 s.", "BoltzTraP2, band interpolation and Boltzmann transport (6 atoms, 2 bands, 483 irreducible k-points): 10 s on 4 vCPUs (Intel Xeon).", "Together these used 13 vCPU-minutes."]}}